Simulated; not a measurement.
{"property": "how strain changes a hop's barrier", "host": "zinc-blende AlAs", "formula": "AlAs", "defect": "an interstitial F", "symbol": "F_i", "method": "Plane-wave PAW DFT, in a supercell of 256 sites with one k-point away from Γ, Gaussian smearing of 0.01 eV and no symmetry, at 0 K and without vibrations, dispersion or spin–orbit coupling. The starts are the lowest form and the highest saddle of the lowest path for long-range travel that a search with elastic bands had found in r²SCAN, without strain and with an older build. r²SCAN relaxed the atoms to 0.005 eV/Å without strain, and to 0.01 at each strain of the series. The saddle, to twice those forces, came from a minimum-mode search that tested its curvature and order once but not its ends, and was mostly followed by relaxations across that mode and our own Newton steps along it. HSE06 and PBEsol each moved the atoms again, without strain. Each method has its own lattice and elastic constants, and its cutoff's middle is 570 eV in r²SCAN, 510 eV in HSE06 and 510 eV in PBEsol. Each relaxed cell was searched for lower electronic states. A strained one starts from the unstrained structure and magnetic order, so another form may come lower under strain. Dipoles come from the stress less the perfect supercell's, averaged over the defect's own symmetry. Charged formation energies have Kumagai and Oba's correction, with r²SCAN's static permittivity and its slope in the strain. Their dipoles take the band edge's own slope, in place of the program's estimated offset. A barrier is a plain difference of energies.", "known_error": "This kind missed its check against measurements. The main methods missed five measured migration volumes, all small, by 93% of their mean size on average. Only one was in a host with a gap, germanium, where r²SCAN has the right sign but over twice the size. No saddle's anisotropy was checked. A migration volume can depend on the supercell's size, mostly in oxides and Ge. In r²SCAN a larger supercell changed 13 of 77 migration volumes by over 10% and 0.5 Å³, with a median of 19% among those. Ten of them were among the 32 in oxides, and two among the five in Ge.", "definitions": "Strain and stress are positive in tension. The conventional cell's a lies along x and its b in the plane of x and y, and tensors are listed as xx, yy, zz, yz, xz and xy. The elastic dipole is minus the formation energy's slope in the strain, with the atoms' chemical potentials fixed. The relaxation volume is that energy's slope in the pressure, where 1 Å³ is 6.24 meV/GPa. It's the crystal's change of volume at a fixed number of sites. An atom's listed neighbours are only its nearest, and may leave out bonds that are over about a tenth longer. A charged defect's values depend on where its electrons go, and have the Fermi level tied to the valence band's top unless they name the conduction band. Where a strain splits either edge, dipoles and slopes take its mean. The barrier is the saddle's energy over the lowest form's, which needn't lie beside it, and leaves out the defect's formation. The migration dipole is the saddle's less the mean over the lowest form's orientations, and a positive migration volume means that pressure raises the barrier. Under biaxial strain the crystal is a film on the named plane with a free face, and under uniaxial stress a bar along the named direction with free sides, both by linear elasticity. Slopes are for the printed orientation under each equivalent plane or direction. The series takes at each sign the one that lowers the energy most, as if the defect could turn, and does so for the form and the saddle separately, so it gives the easiest copy of this hop, which needn't be enough for long-range travel. The barrier's slopes hold only while a strain splits the lowest form's orientations by less than kT.", "notes": ["This charge needn't be the stable one at a given Fermi level."], "host_crystal": {"space_group": "F-43m", "a_b_c_Å": {"r²SCAN": [5.679, 5.679, 5.679], "HSE06": [5.682, 5.682, 5.682], "PBEsol": [5.674, 5.674, 5.674]}, "volume_per_atom_Å3": {"r²SCAN": 22.89, "HSE06": 22.94, "PBEsol": 22.83}, "bulk_modulus_GPa": {"r²SCAN": 76, "HSE06": 76, "PBEsol": 72}, "elastic_constants_in_r²SCAN_GPa": {"C11": 116, "C12": 55, "C44": 58}, "band_gap_eV": {"r²SCAN": 1.81, "HSE06": 2.09, "PBEsol": 1.34}, "gap_under_pressure_meV_per_GPa": {"r²SCAN": -19.6, "HSE06": -20.7, "PBEsol": -23.3}}, "lowest_form": {"charge": -1, "net_spin_μB": 0, "structure_in_r²SCAN": {"point_group_within_0.04_Å": "mm2", "in_words": "One F lies between the sites, with 2 Al at 1.96 Å. The host's other largest moves are Al by 0.35 Å and Al by 0.35 Å.", "nearest_atoms_Å": ["F 0.00 0.00 0.00", "Al 0.98 1.20 -1.20", "Al 0.98 -1.20 1.20"]}, "Bader_charges_and_volumes_in_r²SCAN": "F -0.99 e and 11.8 Å³; the perfect host's Al +2.11 e and 7.2 Å³; the perfect host's As -2.11 e and 38.6 Å³", "elastic_dipole_eV": {"r²SCAN": [2.9, 2.0, 2.0, 1.8, 0.0, 0.0], "HSE06": [2.8, 1.9, 1.9, 1.8, 0.0, 0.0], "PBEsol": [2.0, 1.5, 1.5, 1.4, 0.0, 0.0]}, "relaxation_volume_Å3": {"r²SCAN": 4.8, "HSE06": 4.7, "PBEsol": 3.7}, "relaxation_volume_with_the_Fermi_level_at_the_conduction_band_Å3": {"r²SCAN": 7.9, "HSE06": 8.0, "PBEsol": 7.5}}, "saddle": {"charge": -1, "net_spin_μB": 0, "structure_in_r²SCAN": {"point_group_within_0.04_Å": "mm2", "in_words": "One F lies between the sites, with 1 Al at 1.78 Å. The host's other largest moves are Al by 0.38 Å, As by 0.38 Å and As by 0.38 Å.", "nearest_atoms_Å": ["F 0.00 0.00 0.00", "Al -1.78 0.00 0.00", "As -0.86 1.67 -1.67", "As -0.86 -1.67 1.67"]}, "Bader_charges_and_volumes_in_r²SCAN": "F -0.95 e and 12.4 Å³", "elastic_dipole_eV": {"r²SCAN": [-1.1, 5.3, 5.3, -6.7, 0.0, 0.0], "HSE06": [-1.3, 5.1, 5.1, -6.5, 0.0, 0.0], "PBEsol": [-1.3, 4.1, 4.1, -5.8, 0.0, 0.0]}, "relaxation_volume_Å3": {"r²SCAN": 6.7, "HSE06": 6.3, "PBEsol": 5.0}, "relaxation_volume_with_the_Fermi_level_at_the_conduction_band_Å3": {"r²SCAN": 9.8, "HSE06": 9.6, "PBEsol": 8.8}}, "hop": {"largest_moves_between_its_ends": "F by (0.0, -2.5, -2.5) Å", "barrier_eV": {"r²SCAN": 1.39, "HSE06": 1.35, "PBEsol": 1.24}, "migration_dipole_eV": {"r²SCAN": [-3.4, 3.0, 3.0, -6.7, 0.0, 0.0], "HSE06": [-3.5, 2.9, 2.9, -6.5, 0.0, 0.0], "PBEsol": [-3.0, 2.4, 2.4, -5.8, 0.0, 0.0]}, "migration_volume_Å3": {"r²SCAN": 1.9, "HSE06": 1.6, "PBEsol": 1.3}, "slopes_of_the_barrier": {"meV_per_%_of_biaxial_strain": {"(0 0 1), (0 1 0)": {"r²SCAN": 32, "HSE06": 33, "PBEsol": 30}, "(1 0 0)": {"r²SCAN": -93, "HSE06": -91, "PBEsol": -78}}, "meV_per_%_of_strain_under_uniaxial_stress": {"[1 1 0], [1 -1 0], [1 0 -1], [1 0 1]": {"r²SCAN": 16, "HSE06": 16, "PBEsol": 15}, "[0 1 1]": {"r²SCAN": 22, "HSE06": 22, "PBEsol": 21}, "[0 1 -1]": {"r²SCAN": -114, "HSE06": -111, "PBEsol": -97}}}, "classical_rates_with_an_assumed_prefactor_of_1e13_per_s": {"at_400_°C": {"log10_of_hops_per_s": {"r²SCAN": 2.6, "HSE06": 2.9, "PBEsol": 3.7}, "factor_at_1_GPa_of_pressure": {"r²SCAN": 0.82, "HSE06": 0.84, "PBEsol": 0.87}, "range_of_the_methods_in_decades": 1.2}}}, "agreement_of_the_methods": "Each of the defect's volumes and slopes has 3 methods. Of the 10 that aren't close to zero, they agree on every sign, and their range is a median 13% of the largest size.", "series_in_r²SCAN": {"hydrostatic_pressure": {"volume_change_%": [-1.5, 0.0, 1.5], "pressure_GPa": [1.17, 0.0, -1.1], "lowest_form": {"mean_distance_from_F_to_its_2_nearest_Al_Å": [1.959, 1.957, 1.955]}, "saddle": {"mean_distance_from_F_to_its_1_nearest_Al_Å": [1.779, 1.779, 1.779]}, "barrier_eV": [1.407, 1.394, 1.38]}, "biaxial_strain_on_(0 0 1)_unless_another_is_named": {"strain_%": [-2.0, -1.0, 0.0, 1.0, 2.0], "stress_GPa": [-2.55, -1.23, 0.0, 1.15, 2.24], "volume_change_per_unit_strain": 1.05, "lowest_form": {"plane": ["(1 0 0)", "(1 0 0)", null, "(0 0 1)", "(0 0 1)"], "mean_distance_from_F_to_its_2_nearest_Al_Å": [1.941, 1.949, 1.957, 1.953, 1.948]}, "saddle": {"plane": ["(0 0 1)", "(0 0 1)", null, "(1 0 0)", "(1 0 0)"], "mean_distance_from_F_to_its_1_nearest_Al_Å": [1.771, 1.774, 1.779, 1.769, 1.76]}, "barrier_eV": [1.332, 1.368, 1.394, 1.304, 1.209]}, "uniaxial_stress_along_[1 1 0]_unless_another_is_named": {"strain_%": [-1.0, 0.0, 1.0], "stress_GPa": [-1.2, 0.0, 1.15], "volume_change_per_unit_strain": 0.52, "lowest_form": {"direction": ["[0 1 -1]", null, "[0 1 1]"], "mean_distance_from_F_to_its_2_nearest_Al_Å": [1.947, 1.957, 1.954]}, "saddle": {"direction": ["[0 1 1]", null, "[0 1 -1]"], "mean_distance_from_F_to_its_1_nearest_Al_Å": [1.778, 1.779, 1.769]}, "barrier_eV": [1.395, 1.394, 1.294]}}, "run_times": ["r²SCAN relaxation and search for lower states of the perfect supercell, in the DFT code (256 atoms): 209 s on 32 vCPUs (AMD EPYC).", "r²SCAN relaxation and search for lower states, in the DFT code (257 atoms): 416 s on 32 vCPUs (AMD EPYC).", "r²SCAN relaxations and searches for lower states under strain of the perfect supercell, in the DFT code, 5 runs (256 atoms): 354 to 927 s each on 32 vCPUs (AMD EPYC).", "r²SCAN relaxations and searches for lower states under strain, in the DFT code (257 atoms): 2,383 s on 32 vCPUs (AMD EPYC).", "r²SCAN saddle search and search for lower states, in the DFT code (257 atoms): 1,247 s on 32 vCPUs (AMD EPYC).", "r²SCAN saddle searches and searches for lower states under strain, in the DFT code (257 atoms): 2,014 s on 32 vCPUs (AMD EPYC).", "HSE06 relaxation and search for lower states of the perfect supercell, in the DFT code (256 atoms): 82 s on one H200.", "HSE06 relaxation and search for lower states, in the DFT code (257 atoms): 95 s on one H200.", "HSE06 saddle search and search for lower states, in the DFT code (257 atoms): 89 s on one H200.", "PBEsol relaxation and search for lower states of the perfect supercell, in the DFT code (256 atoms): 132 s on 32 vCPUs (AMD EPYC).", "PBEsol relaxation and search for lower states, in the DFT code (257 atoms): 293 s on 32 vCPUs (AMD EPYC).", "PBEsol saddle search and search for lower states, in the DFT code (257 atoms): 245 s on 32 vCPUs (AMD EPYC)."]}